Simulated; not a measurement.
{"formula": "Cs2Gd2SeS3", "space_group": "P3m1", "property": "band gap", "method": {"name": "HSE06, without phonons or spin–orbit coupling", "program": "dft", "known_error": "In our tests on 150 semiconductors to which it gave 1 to 4 eV, HSE06 missed the measured gap by 0.3 eV on average, and was up to about 1 eV too narrow in ionic ones."}, "notes": ["Whether the gap is direct is judged in the zone of the magnetic cell, which is twice as large as the crystal's primitive cell and folds its bands.", "HSE06 with spin–orbit coupling isn't set up here for magnets.", "The remaining notes are on the crystal's structure and ground state.", "r²SCAN+rVV10 can choose the wrong magnetic order, or give one to a crystal that really has none."], "values": {"band_gap_eV": 2.74, "gap_type": "direct", "least_direct_gap_eV": 2.74, "band_gap_with_spin_orbit_eV": null}, "structure": {"cell": {"a": 4.14, "c": 16.174}, "sites": [["Cs", "1a", 0, 0, 0], ["Cs", "1b", "1/3", "2/3", 0.4927], ["Gd", "1c", "2/3", "1/3", 0.2462], ["Gd", "1c", "2/3", "1/3", 0.7539], ["Se", "1a", 0, 0, 0.6534], ["S", "1a", 0, 0, 0.3366], ["S", "1b", "1/3", "2/3", 0.1554], ["S", "1b", "1/3", "2/3", 0.8437]], "relaxed_in": "r²SCAN+rVV10", "starting_structure": "a calculated one from the Open Quantum Materials Database"}, "ground_state": {"method": "r²SCAN+rVV10", "program": "dft", "energy_above_hull_meV_per_atom": 3, "band_gap_eV": 2.23, "magnetic_order": "antiferromagnetic"}, "run_times": {"this_property": ["HSE06 single point with band energies (16 atoms, 18 k-points, bands at 6 k-points, spin-polarised): 91 s on 16 vCPUs (AMD EPYC)."]}}